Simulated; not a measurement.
{"formula": "TiSi", "space_group": "Pnma", "property": "relaxed structure and ground state", "method": {"name": "BEEF-vdW", "program": "VASP 6.6.1", "in_general": "The crystal is relaxed with density functional theory in VASP, a plane-wave PAW code, using BEEF-vdW, a nonlocal van der Waals functional that was trained on molecules, solids and surfaces, with spin. DFT starts from a learned potential's guess (PET-MAD or PET-OMat) where that lies near the starting structure, and from the starting structure too where the guess goes far. A few collinear magnetic orders are tried wherever a moment survives, and the relaxation keeps the starting symmetry unless such an order lowers it. All this is at 0 K, for perfectly ordered crystals, without zero-point energy, spin–orbit coupling or a Hubbard U. VASP gives the energies, forces and stresses, and our own optimiser moves the atoms and the cell, with the stress corrected for the finite cutoff."}, "values": {"volume_Å3_per_atom": 14.83, "density_g_per_cm3": 4.25, "formation_energy_eV_per_atom": -0.753, "band_gap_eV": 0.0, "magnetic_order": "none"}, "structure": {"cell": {"a": 6.519, "b": 3.64, "c": 4.999}, "sites": [["Ti", "4c", 0.1761, 0.25, 0.1285], ["Si", "4c", 0.0442, 0.25, 0.6451]], "relaxed_in": "BEEF-vdW", "starting_structure": "a calculated one from the Materials Project", "before_relaxation": {"space_group": "Pnma", "cell": {"a": 6.512, "b": 3.632, "c": 4.993}, "sites": [["Ti", "4c", 0.1757, 0.25, 0.1282], ["Si", "4c", 0.0439, 0.25, 0.6446]]}}, "notes_on_the_results": {"notes": ["Relaxed TiSi: space group Pnma, 8 atoms in the primitive cell, 14.83 Å³ per atom, 4.25 g/cm³", "Neighbours: Ti has 7 Si at 2.56 to 2.76 Å and 8 Ti (2 at 3.20, 4 at 3.24 and 2 at 3.48 Å). Si has 2 Si at 2.40 Å and 7 Ti at 2.56 to 2.76 Å.", "Formation energy: −0.753 eV per atom, from hcp Ti (space group P6_3/mmc) and Si (space group Fd-3m).", "Magnetism: no moments. No lower state came from starting with parallel spins.", "Band gap (BEEF-vdW): none, as the valence and conduction bands overlap, by at least 0.37 eV. The density of states at the Fermi level, averaged over about 0.1 eV, is 0.27 per eV per atom."]}, "run_times": {"this_calculation": ["VASP, BEEF-vdW single point, 4 runs (8 atoms): from 52 s (200 k-points, light settings) to 81 s (360 k-points) on 16 vCPUs, summing to 4.0 min.", "The learned potential PET-OMat, finite-difference Hessian to precondition DFT's relaxation (8 atoms): 13 s on 4 vCPUs (Intel Xeon).", "VASP, BEEF-vdW relaxation (8 atoms, 160 k-points, 4 steps): 2.2 min on 16 vCPUs (AMD EPYC).", "VASP, BEEF-vdW single point with band energies (8 atoms, 360 k-points, bands at 855 k-points): 10 min on 16 vCPUs (AMD EPYC).", "Together these used 4.4 vCPU-hours."]}}